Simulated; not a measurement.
{"formula": "Zr5Ga2Ge", "space_group": "I4/mcm", "property": "magnetic ground state among collinear orders", "method": {"name": "r²SCAN", "program": "dft", "known_error": "On metals with no moment on V to Ni or in an f shell in our tests, it told rightly whether a magnet has a net moment or is an antiferromagnet in 4 of 7, gave moments to 7 of 18 that have no magnetic order, and made weak magnets' moments several times too large. Its competing phases and elements may have used any of our builds. Put on one zero, their energies agreed within 0.13 meV per atom in nine of ten, but about one magnetic run in fifty ended in another state."}, "notes": ["The moments are spins alone, and a site's is that within a sphere whose radius is about 0.4 of its atom's shortest bond.", "A label such as Zr1 counts that element's sites, in the structure's order.", "r²SCAN can give a metal moments that are too large, or that the real one lacks, and can choose the wrong order."], "caution": "Some of these results are doubtful; see the notes after them.", "values": {"magnetic_order": "ferromagnetic", "kind_of_order_is_decided_in_this_method": true, "net_moment_μB_per_formula_unit": 3.6, "magnetisation_T": 0.26, "site_moments_μB": {"Zr1": 0.6, "Zr2": 0.36, "Ga": -0.04, "Ge": -0.08}, "spin_polarisation_at_fermi_level_percent": -27, "list_of_orders": [{"order": "parallel spins", "energy_meV_per_magnetic_atom": 0}, {"order": "spins opposed in 1/4 of the Zr1–Zr2 pairs at 3.27 Å, half of the Zr2–Zr2 pairs at 3.41 Å and 1/4 at 3.48 Å", "energy_meV_per_magnetic_atom": 8.3}, {"order": "spins opposed in none of the Zr2–Zr2 pairs at 3.41 Å and all at 3.48 Å (0.3 μB on only 4/5 of the Zr)", "energy_meV_per_magnetic_atom": 11.9}]}, "structure": {"cell": {"a": 7.165, "c": 12.597}, "sites": [["Zr", "4c", 0, 0, 0], ["Zr", "16l", 0.1681, 0.6681, 0.1505], ["Ga", "8h", 0.3711, 0.8711, 0], ["Ge", "4a", 0, 0, 0.25]], "relaxed_in": "r²SCAN", "starting_structure": "a calculated one from the Alexandria database"}, "ground_state": {"method": "r²SCAN", "program": "dft", "energy_above_hull_meV_per_atom": 52}, "notes_on_the_results": {"notes": ["By their coarse meshes of k-points, the list's energies can be several meV off.", "The polarisation is averaged over about 0.1 eV, and is negative since it favours the minority spin.", "This is the lowest state found from 19 collinear starts. The list's distances and energies, per Zr, are from rougher runs with fewer k-points, on the structure relaxed from parallel spins. With the two compared states relaxed and with the full k-points, the best other state lies 6.8 meV per Zr higher. The list leaves out further states, from +14.3 up."]}}